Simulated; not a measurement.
{"formula": "CsLiPaTe4", "space_group": "P2_1/m", "property": "relaxed structure and formation energy", "method": {"name": "r²SCAN+rVV10", "program": "dft", "known_error": "On compounds of Pa to Cm in our tests, with or without rVV10, it missed over 50 measured formation enthalpies by 0.07 to 0.08 eV per atom and 147 volumes by 2.2% on average. Its competing phases and elements may have used any of our builds. Put on one zero, their energies agreed within 0.13 meV per atom in nine of ten, but about one magnetic run in fifty ended in another state."}, "notes": ["A learned potential took the relaxation's first steps, and DFT finished it. No distortion of lower symmetry was looked for, except any that an order of spins or orbitals brings, so the crystal may be unstable against one.", "The values with spin–orbit coupling rest on a further run, with no atom moved. All the others leave it out. With Pa to Cm we haven't tested the coupling's effect on the formation energy against measurement, and it can differ much between functionals and between programs.", "The hull is built from a list of measured and predicted phases of these elements, in the same method. Most of those were relaxed by a learned potential and then loosely by DFT, which in a few left the potential's cell as it was.", "In our tests the cohesive energies of Th to Cm missed by up to 1 eV per atom.", "The states at the Fermi level are averaged over about 0.1 eV.", "A label such as Te1 counts that element's sites, in the structure's order.", "The formation energy is relative to bcc Cs, bcc Li, tetragonal Pa and trigonal Te.", "Our list of phases has no other structure of this formula, so none was compared.", "Few compounds of Pa have been made, so a missing competing phase is likelier than usual.", "Protactinium has no stable isotope, so this crystal is radioactive."], "values": {"formation_energy_eV_per_atom": -1.04, "energy_above_hull_meV_per_atom": 56, "cohesive_energy_eV_per_atom": 3.79, "band_gap_eV": 0.0, "states_at_fermi_level_per_eV_per_atom": 0.16, "unenhanced_sommerfeld_coefficient_mJ_per_K2_per_mol_of_atoms": 0.38, "density_g_per_cm3": 6.17, "volume_Å3_per_atom": 33.9, "magnetic_order": "none", "formation_energy_with_spin_orbit_eV_per_atom": -1.052, "band_gap_with_spin_orbit_eV": 0.0, "states_at_fermi_level_with_spin_orbit_per_eV_per_atom": 0.26, "dimensions_of_bonding": 3, "is_polar": false, "nearest_neighbours_Å": {"Li–Te": 2.62, "Pa–Te": 2.93, "Cs–Te": 3.68}, "neighbours": {"Cs": "8 Te at 3.68 to 4.02 Å", "Li": "4 Te (1 at 2.62, 1 at 2.66 and 2 at 2.70 Å) and 1 Pa at 3.37 Å [LiTe₄, with angles of 74, 99, 117 and 129°]", "Pa": "8 Te at 2.93 to 3.36 Å and 1 Li at 3.37 Å", "Te1": "1 Li at 2.62 Å, 1 Pa at 2.93 Å and 3 Cs (2 at 3.68 and 1 at 3.78 Å)", "Te2": "1 Li at 2.66 Å, 3 Pa (1 at 3.08 and 2 at 3.36 Å) and 1 Cs at 3.89 Å", "Te3": "1 Li at 2.70 Å, 2 Te at 3.02 and 3.23 Å, 2 Pa at 3.14 and 3.21 Å and 2 Cs at 3.90 and 4.02 Å"}, "lowest_mixture_of_other_formulas": [{"formula": "Cs2Li2PaTe4", "space_group": "C2/m", "share_of_atoms": 0.321, "formation_energy_eV_per_atom": -1.287, "structure_is_from": "Alexandria"}, {"formula": "CsPaTe6", "space_group": "P2_1/c", "share_of_atoms": 0.286, "formation_energy_eV_per_atom": -0.793, "structure_is_by_analogy": true}, {"formula": "CsPa2Te5", "space_group": "I4/mcm", "share_of_atoms": 0.286, "formation_energy_eV_per_atom": -1.154, "structure_is_from": "OQMD"}, {"formula": "Li2Te", "space_group": "Fm-3m", "share_of_atoms": 0.107, "formation_energy_eV_per_atom": -1.178, "structure_is_from": "the Materials Project"}], "energy_above_that_mixture_meV_per_atom": 56}, "structure": {"cell": {"a": 7.683, "b": 6.258, "c": 10.449, "beta": 109.13}, "sites": [["Cs", "2e", 0.2121, 0.25, 0.0486], ["Li", "2e", 0.7359, 0.25, 0.6815], ["Pa", "2e", 0.2716, 0.25, 0.5606], ["Te", "2e", 0.5306, 0.25, 0.8387], ["Te", "2e", 0.5615, 0.25, 0.4153], ["Te", "4f", 0.0209, 0.5084, 0.6895]], "relaxed_in": "r²SCAN+rVV10", "before_relaxation": {"source": "a calculated one from the Alexandria database", "space_group": "P2_1/m", "cell": {"a": 7.788, "b": 6.261, "c": 10.823, "beta": 107.71}, "sites": [["Cs", "2e", 0.2319, 0.25, 0.0501], ["Li", "2e", 0.7292, 0.25, 0.6747], ["Pa", "2e", 0.269, 0.25, 0.5556], ["Te", "2e", 0.516, 0.25, 0.823], ["Te", "2e", 0.5659, 0.25, 0.4188], ["Te", "4f", 0.0161, 0.5069, 0.684]]}}, "notes_on_the_results": {"notes": ["Through its 4 Te, Li shares edges with 4 Pa. Through its 8 Te, Pa shares edges with 4 Li and 4 Pa, and corners with 2 Pa. That count leaves out Cs.", "No lower state came from starting with parallel or opposed spins.", "Its electrons could fill whole bands, but these overlap the next by at least 1.31 eV. DFT can miss strong correlation in the 5f bands of protactinium, so the real states at the Fermi level may be quite different."]}, "run_times": {"relaxation_and_ground_state": ["The learned potential PET-MAD, first guess at the structure, which DFT may not use (14 atoms): 9 s on 4 vCPUs (Intel Xeon).", "r²SCAN+rVV10 single point, 12 runs: from 9 s (14 atoms, 72 k-points, light settings) to 46 s (28 atoms, 45 k-points, spin-polarised, light settings) on 16 vCPUs, summing to 4.2 min.", "r²SCAN+rVV10 relaxation, 2 runs (14 atoms): 49 s (192 k-points, 6 steps) and 60 s (72 k-points, 8 steps) on 16 vCPUs (Intel Xeon).", "r²SCAN+rVV10 single point with band energies (14 atoms, 96 k-points, bands at 176 k-points): 52 s on 16 vCPUs (Intel Xeon).", "r²SCAN+rVV10 single point with density of states (14 atoms, 50 k-points, 400-point k-mesh for the density of states): 22 s on 16 vCPUs (Intel Xeon).", "r²SCAN+rVV10+SOC single point with density of states (14 atoms, 50 k-points, 400-point k-mesh for the density of states): 4.0 min on 16 vCPUs (Intel Xeon).", "Together these used 3.0 vCPU-hours."]}}